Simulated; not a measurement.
{"formula": "Lu6FeSb2", "space_group": "P-62m", "property": "Bader charges", "method": {"name": "r²SCAN, with Bader's analysis of the density", "program": "our DFT code", "known_error": "In our tests on over 100 crystals, our DFT code's and VASP's mean charges of an element differed by 0.01 e in the median, and by about 0.3 e at most, in perchlorates, where our DFT code's match a calculation with all the electrons."}, "notes": ["Sites are numbered by element in the order of the structure's list, and are given only where an element's atoms differ by 0.05 e or more.", "A Bader charge is not an oxidation state: in a salt it's usually smaller, and in an alloy it also counts how the atoms share the space.", "Our own script averages the atoms' charges, and gives any maximum of the density on a bond between two like atoms of a non-metal or metalloid to those atoms.", "Electrons between the atoms, as in an electride, count as an atom's unless the density has a maximum there.", "The values leave out spin–orbit coupling.", "The remaining notes are on the crystal's structure and ground state.", "r²SCAN can give a metal moments that are too large, or that the real one lacks, and can choose the wrong order."], "values": {"mean_charges_e": {"Lu": 1.16, "Fe": -2.79, "Sb": -2.07}, "charges_of_unlike_sites_e": {"Lu1": 1.27, "Lu2": 1.05}, "mean_basin_volumes_Å3": {"Lu": 19.3, "Fe": 32.4, "Sb": 38.8}}, "structure": {"cell": {"a": 7.979, "c": 4.09}, "sites": [["Lu", "3f", 0.3934, 0, 0], ["Lu", "3g", 0.7625, 0, 0.5], ["Fe", "1a", 0, 0, 0], ["Sb", "2d", "1/3", "2/3", 0.5]], "relaxed_in": "r²SCAN", "starting_structure": "a measured one from the Crystallography Open Database"}, "ground_state": {"method": "r²SCAN", "program": "our DFT code", "energy_above_hull_meV_per_atom": 0, "magnetic_order": "ferromagnetic"}, "run_times": {"this_property": ["Our DFT code, r²SCAN single point with Bader charges (9 atoms, 576 k-points, spin-polarised): 70 s on 16 vCPUs (AMD EPYC)."]}}